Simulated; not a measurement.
{"formula": "Y3ScO6", "space_group": "Ia-3", "property": "dielectric response", "method": {"name": "r²SCAN perturbation theory, at 0 K", "program": "dft", "known_error": "In our tests against measurements, in r²SCAN, electronic permittivities under 5, in transition metals' compounds, were typically 10% off (4 crystals), and static ones under 20 were 4% off (85, mostly measured at room temperature)."}, "notes": ["The indices and the reflectance, at normal incidence, hold well below the gap and above the vibrations, and the polarisability is by Clausius and Mossotti's relation.", "Tensors have x along a and y in the plane of a and b, and a Born tensor is that of the atom at its site's listed position, with a row for each direction of the field.", "The listed frequencies are harmonic, at Γ and transverse, with each degenerate set given once. Stability away from Γ wasn't calculated.", "The remaining notes are on the crystal's structure and ground state.", "The gap in r²SCAN is typically 20 to 30% too narrow, by our tests."], "caution": "The crystal's structure or ground state is in some doubt; see the notes after the results.", "structure": {"cell": {"a": 10.421}, "sites": [["Y", "24d", 0.2856, 0, 0.25], ["Sc", "8a", 0, 0, 0], ["O", "48e", 0.0921, 0.1357, 0.6277]], "relaxed_in": "r²SCAN", "starting_structure": "an ordered model of a disordered alloy, made by putting other elements into a structure from the Materials Project or the Crystallography Open Database and relaxing it with the learned potential PET-OMat"}, "values": {"static_permittivity": 14.5, "electronic_permittivity": 3.89, "ionic_permittivity": 10.6, "refractive_index": 1.97, "principal_refractive_indices": [1.971, 1.971, 1.971], "birefringence": 0.0, "reflectance_below_the_gap": 0.107, "electronic_polarisability_Å3_per_formula_unit": 16.6, "static_permittivity_tensor": [[14.5, 0, 0], [0, 14.5, 0], [0, 0, 14.5]], "electronic_permittivity_tensor": [[3.89, 0, 0], [0, 3.89, 0], [0, 0, 3.89]], "born_charges_e": [{"site": "Y", "mean": 3.63, "tensor": [[3.59, 0, 0], [0, 3.27, 0.32], [0, 0.43, 4.04]]}, {"site": "Sc", "mean": 3.82, "tensor": [[3.82, -0.56, -0.45], [-0.45, 3.82, -0.56], [-0.56, -0.45, 3.82]]}, {"site": "O", "mean": -2.45, "tensor": [[-2.32, -0.04, 0.12], [0.02, -2.31, -0.33], [0.06, -0.24, -2.73]]}], "infrared_active_frequencies_cm-1": [136, 173, 179, 201, 231, 260, 277, 315, 331, 335, 352, 378, 432, 463, 495, 572], "permittivity_that_each_adds": [0.0, 0.25, 0.0, 0.34, 0.39, 1.64, 0.08, 2.44, 1.36, 1.25, 2.51, 0.0, 0.05, 0.19, 0.02, 0.05], "other_optical_frequencies_cm-1": [125, 139, 144, 149, 165, 176, 188, 234, 241, 254, 274, 292, 312, 314, 338, 351, 354, 364, 381, 382, 400, 407, 439, 442, 445, 477, 527, 540, 570, 580, 600, 604], "highest_polar_longitudinal_frequency_cm-1": 634}, "ground_state": {"method": "r²SCAN", "program": "dft", "energy_above_hull_meV_per_atom": 29, "magnetic_order": "none"}, "notes_on_the_results": {"notes": ["Of the 10.6 that the ions add to the mean permittivity, 2.51 comes from the vibration at 352 cm⁻¹ (kinetic energy 72% O, 16% Sc and 13% Y), 2.44 from that at 315 cm⁻¹ (87% O and 13% Y) and 1.64 from that at 260 cm⁻¹ (76% O and 21% Sc). The lowest vibration that adds 0.1 or more is at 173 cm⁻¹ (87% Y), and adds 0.25. The polar vibrations' mean frequency, weighted by what each adds and taken over inverse squares, is 298 cm⁻¹.", "The lowest optical vibration's kinetic energy is 91% Y, and the highest one's 96% O.", "The structure's symmetry forbids piezoelectricity.", "The remaining notes are on the crystal's structure and ground state.", "The crystal lies 29 meV per atom above another structure of this formula, one built by analogy with a form of Ho₃ScO₆, in space group R-3."]}, "run_times": {"this_property": ["r²SCAN DFPT Γ-point phonons, permittivity and Born charges with their ground state (40 atoms, 3×3×3 k-mesh, 3×3×3 k-mesh for the density and further k-points of its own for the field's response): 97 s on 16 vCPUs (AMD EPYC)."]}}